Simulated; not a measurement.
{"material": "amorphous InGaZnO₄", "defect": "Se in place of Ga", "method": "These results are calculated by density functional theory, in the hybrid HSE06 unless a key names another functional. The film is modelled by 6 periodic cells, with no surface, which were chosen from 8 for a low energy and a wide gap. First the learned potential PET-MAD-S 1.6 quenched them from the melt at about 60 K/ps, with springs to keep hot anions from pairing. r²SCAN then aged each by keeping whichever of over 100 local disturbances lowered it, and r²SCAN+rVV10 relaxed it to zero stress. Plain r²SCAN then relaxed its atoms once more. Each site is a random Ga atom of a cell. The film only relaxes about the defect, and isn't melted or annealed with it, so an impurity that was there during growth may be bonded otherwise. Our plane-wave PAW DFT code relaxed each charge at fixed volume and spin, first in r²SCAN (500 eV) from distorted starts and from the neighbouring charges' structures, and then in HSE06 (450 eV) from the best of those, at the k-point (¼, ¼, ¼), with Γ too for the band edges. Spin–orbit coupling and zero-point motion are left out. Charged cells have Kumagai and Oba's correction, and vertical levels that of Gake et al., both in our own code, with the film's dielectric constants from perturbation theory in r²SCAN, at Γ in one to three of its cells.", "known_error": "In our tests, mostly on vacancies, H and main-group guests in oxides and nitrides, a site's thermodynamic level in HSE06 moved by 0.05 eV in VASP at the same structures (root mean square), by 0.2 in a cell four times as large, and by 0.2 with 60% more starts, which moved a mean of six sites by 0.1. Most hardly moved, and a few by 1 eV or more. Those starts moved HSE06's vertical levels by 0.4 eV, and formation energies in both HSE06 and r²SCAN by 0.2, apart from two sites in Si₃N₄. Where we compared them, HSE06's gaps of such cells lay from about 1.5 eV under measured ones (SiO₂ and AlN) to about 1 over (Nb₂O₅), so whether a level near an edge is in a real film's gap isn't settled.", "check_against_measurements": "In HSE06, eleven vertical levels in amorphous oxides were 0.9 eV from measured absorption, photoemission and detrapping energies (root mean square), which misses our bar of 0.6, though an absorption also has the attraction that these leave out. The error in a change was 1.2 eV, against 2.1 for predicting none. HSE06's thermodynamic levels in two silicate glasses failed against redox potentials in melts: under 80% of pairs were in order, and changes were worse than predicting none. A melt compensates each charge and these cells don't, and the errors follow the defect's charge, by about 1 eV for each unit.", "definitions": "A level is the Fermi level at which two relaxed charges are equal in energy, whatever barrier lies between them. A vertical level keeps the atoms of its first charge, and has no attraction between electron and hole. Each method's edges are its own highest filled and lowest empty levels of the same cell with nothing added. They can be tail states, and they and the film's own traps can lie on the miscoordinated atoms that a fast quench leaves. U is the level at which a charge gains an electron less that at which it loses one. It is given only at sites where every carrier is on or beside the defect, and the spin on the Se changes in both steps with no bond between anions made or broken, so its mean needn't be the difference of the mean levels. A carrier counts as spread if under about half of it lies in a sphere of 15 atoms' volume. So small a cell can't hold a shallow, hydrogen-like state. A state with no unpaired electron is spin-restricted. Each method has its own state of each charge, which is the lowest that it found, except that one with a spread carrier has to be 0.7 eV lower to count, and one with a carrier trapped elsewhere 0.5 eV. Charges that weren't tried can be lower, as the film itself can trap further carriers. A bond is any contact within 0.45 Å of the covalent radii's sum that no third atom bridges at over 80°. Formation energies have the Fermi level at the method's own valence edge, and exchange atoms with trigonal Se and α-Ga. They leave out what the glass itself gained, where undoing the defect shows a gain. If the Se held all the change, its formal valence would be the charge plus 3. An atom's spin or share is that in its Voronoi cell.", "charges_tried": ["+3", "+2", "+1", "0"], "site": "6 of 6", "place_angstrom": [2.85, 0.72, 4.8], "bonds_of_the_Ga_that_was_there_in_r2scan": "O at 1.82, O at 1.86, O at 1.91, O at 2.01, O at 2.17 Å", "the_host_cells_atoms_by_number_of_bonds_in_r2scan": {"Ga": {"4": 10, "5": 4, "6": 1}, "In": {"5": 8, "6": 7}, "O": {"3": 29, "4": 31}, "Zn": {"3": 1, "4": 10, "5": 4}}, "structure_before_relaxing_made_from_the_r2scan_host": {"lattice_angstrom": [[10.852, 0.009, 0.116], [0.005, 11.096, 0.023], [0.115, 0.02, 10.898]], "positions_angstrom": {"Ga1": [1.98, 8.16, 0.97], "Ga2": [5.51, 4.21, 3.62], "Ga3": [10.78, 1.68, 2.45], "Ga4": [3.16, 4.22, 8.77], "Ga5": [7.01, 8.14, 6.9], "Ga6": [9.15, 3.21, 10.74], "Ga7": [-0.01, 5.17, 2.72], "Ga8": [3.76, 7.09, 9.47], "Ga9": [5.55, 5.18, 7.57], "Ga10": [4.86, 7.73, 2.02], "Ga11": [4.9, 6.99, 5.09], "Ga12": [1.64, 10.48, 9.37], "Ga13": [3.97, 1.52, 7.95], "Ga14": [0.06, 2.41, 5.04], "In15": [0.74, 5.44, 10.12], "In16": [9.33, 0.13, 10.84], "In17": [3.83, 9.48, 6.91], "In18": [6.89, 8.58, 10.39], "In19": [1.81, 6.89, 6.87], "In20": [9.7, 8.4, 8.48], "In21": [9.42, 7.43, 0.89], "In22": [0.25, 2.29, 8.01], "In23": [10.63, 9.72, 3.07], "In24": [7.03, 9.74, 2.78], "In25": [8.84, 0.07, 5.67], "In26": [7.78, 1.88, 2.81], "In27": [2.65, 11.22, 1.82], "In28": [6.36, 1.34, 10.68], "In29": [6.59, 5.05, 0.94], "O30": [7.24, 0.03, 4.24], "O31": [2.4, 2.44, 8.46], "O32": [6.36, 2.83, 1.26], "O33": [9.89, 6.07, 4.13], "O34": [5.69, 9.21, 1.35], "O35": [6.45, 10.56, 9.72], "O36": [4.61, 5.48, 9.2], "O37": [4.25, 0.77, 0.54], "O38": [7.52, 0.29, 1.38], "O39": [4.84, 8.38, 10.06], "O40": [3.23, 7.75, 5.34], "O41": [2.32, 6.85, 10.66], "O42": [8.4, 1.73, 9.76], "O43": [2.53, 4.11, 10.57], "O44": [-0.14, 0.96, 6.41], "O45": [4.26, 1.05, 6.19], "O46": [8.71, 8.5, 2.8], "O47": [10.74, 3.49, 9.83], "O48": [7.59, 7.55, 8.59], "O49": [2.96, 8.03, 8.11], "O50": [9.97, 6.67, 9.68], "O51": [7.92, 4.44, 10.33], "O52": [2.38, 10.36, 5.8], "O53": [7.41, 1.24, 6.77], "O54": [4.79, 6.08, 1.21], "O55": [9.07, 9.21, 10.45], "O56": [1.63, 5.49, 5.31], "O57": [1.62, 2.02, 1.53], "O58": [10.26, 9.62, 5.09], "O59": [10.41, 0.04, 1.59], "O60": [4.02, 0.57, 3.37], "O61": [1.85, 5.41, 2.53], "O62": [0.33, 8.14, 1.71], "O63": [2.05, 2.44, 4.96], "O64": [2.31, 9.88, 11.06], "O65": [9.35, 2.55, 1.52], "O66": [4.03, 3.65, 2.54], "O67": [5.84, 9.59, 6.77], "O68": [3.09, 8.12, 2.42], "O69": [3.36, 10.88, 8.65], "O70": [6.24, 2.58, 4.07], "O71": [5.53, 6.85, 6.8], "O72": [7.85, 7.39, 5.49], "O73": [10.42, 3.55, 6.54], "O74": [10.58, 7.14, 6.85], "O75": [5.79, 7.75, 3.66], "O76": [4.19, 3.95, 7.16], "O77": [1.3, 11.23, 3.43], "O78": [8.48, 9.68, 7.24], "O79": [10.24, 5.44, 1.14], "O80": [9.61, 1.44, 4.08], "O81": [7.25, 4.56, 7.67], "O82": [7.41, 6.98, 0.69], "O83": [0.5, 0.83, 9.68], "O84": [4.46, 5.23, 4.71], "O85": [0.61, 9.52, 8.22], "O86": [7.01, 5.08, 3.0], "O87": [1.76, 5.32, 8.25], "O88": [5.48, 2.07, 8.86], "O89": [0.21, 3.41, 3.37], "Zn90": [6.93, 10.81, 7.91], "Zn91": [4.45, 10.25, 10.31], "Zn92": [3.23, 5.01, 1.14], "Zn93": [7.74, 6.73, 3.68], "Zn94": [10.51, 5.32, 5.87], "Zn95": [1.59, 2.38, 10.54], "Zn96": [7.19, 2.69, 8.01], "Zn97": [9.67, 7.8, 5.23], "Zn98": [2.2, 3.36, 3.05], "Zn99": [2.99, 4.13, 5.66], "Zn100": [5.96, 1.13, 5.34], "Zn101": [0.63, 10.22, 6.4], "Zn102": [4.82, 1.91, 2.2], "Zn103": [8.26, 5.74, 8.96], "Zn104": [2.43, 6.71, 3.83], "Se105": [2.85, 0.72, 4.8]}}, "gap_in_hse06_ev": 2.77, "gap_in_r2scan_ev": 1.54, "levels": [{"charges": "+3/+2", "above_valence_edge_in_hse06_ev": 1.72, "below_conduction_edge_in_hse06_ev": 1.05, "above_valence_edge_in_r2scan_ev": 0.65}, {"charges": "+2/+1", "above_valence_edge_in_hse06_ev": 0.84, "below_conduction_edge_in_hse06_ev": 1.93, "above_valence_edge_in_r2scan_ev": 0.04}, {"charges": "+1/0", "above_valence_edge_in_hse06_ev": 3.92, "below_conduction_edge_in_hse06_ev": -1.15, "above_valence_edge_in_r2scan_ev": 2.81, "notes_on_hse06": ["Here it lies above the conduction edge, so charge 0 is at best metastable."]}, {"charges": "+3/+1", "above_valence_edge_in_hse06_ev": 1.28, "below_conduction_edge_in_hse06_ev": 1.49, "above_valence_edge_in_r2scan_ev": 0.34}], "vertical_levels": [{"from_charge": "+2", "to_charge": "+3", "above_valence_edge_in_hse06_ev": -0.42, "below_conduction_edge_in_hse06_ev": 3.19, "notes_on_hse06": ["Here it lies within the valence band."]}, {"from_charge": "+2", "to_charge": "+1", "above_valence_edge_in_hse06_ev": 2.05, "below_conduction_edge_in_hse06_ev": 0.71}, {"from_charge": "+1", "to_charge": "+2", "above_valence_edge_in_hse06_ev": -0.15, "below_conduction_edge_in_hse06_ev": 2.92, "notes_on_hse06": ["Here it lies within the valence band."]}, {"from_charge": "0", "to_charge": "+1", "above_valence_edge_in_hse06_ev": 0.77, "below_conduction_edge_in_hse06_ev": 2.0}], "u_by_charge_in_hse06_ev": {"+2": -0.89, "+1": 3.09}, "states_in_hse06": [{"charge": "+3", "unpaired_electrons": 0, "lowest_of_the_charges_tried_at_fermi_levels": "below 1.28 eV", "formation_energy_in_r2scan_ev": 1.62, "correction_included_in_hse06_ev": 1.04, "bonds_of_the_added_Se": "O at 1.67, O at 1.69, O at 1.75, O at 1.76, O at 1.84 Å", "unpaired_electrons_tried_in_either_method": [0, 2], "starts": {"HSE06": 1, "r²SCAN": 20}, "largest_force_ev_per_angstrom": 0.021, "relaxed_positions_of_atoms_that_moved_over_0.15_angstrom": {"Ga1": [1.83, 8.26, 0.94], "Ga4": [3.32, 4.14, 8.91], "Ga5": [7.04, 8.27, 6.79], "Ga8": [3.76, 7.05, 9.67], "Ga9": [5.54, 5.39, 7.59], "Ga10": [4.68, 7.91, 2.01], "Ga11": [4.7, 7.04, 5.06], "Ga14": [-0.07, 2.35, 5.12], "In16": [9.48, 0.11, 10.88], "In17": [4.07, 9.19, 7.46], "In18": [6.89, 8.64, 10.23], "In19": [1.75, 6.72, 7.01], "In21": [9.31, 7.37, 0.78], "In23": [10.28, 9.53, 2.99], "In24": [6.92, 9.85, 2.62], "In26": [7.63, 1.94, 2.72], "In27": [2.78, 11.0, 1.97], "In28": [6.58, 1.38, 10.57], "In29": [6.46, 5.15, 0.76], "O32": [6.23, 2.95, 1.02], "O33": [9.99, 6.02, 4.22], "O34": [5.62, 9.25, 1.18], "O36": [4.72, 5.53, 9.3], "O39": [4.85, 8.52, 9.61], "O40": [2.95, 7.6, 5.35], "O41": [2.31, 6.77, 10.85], "O42": [8.6, 1.72, 9.85], "O43": [3.07, 3.74, 10.75], "O45": [4.23, 1.26, 6.13], "O46": [8.48, 8.45, 2.63], "O47": [10.9, 3.45, 9.99], "O48": [7.63, 7.61, 8.45], "O49": [2.8, 7.87, 8.28], "O52": [2.64, 10.49, 6.02], "O54": [4.66, 6.34, 1.07], "O56": [1.62, 5.16, 5.59], "O57": [1.62, 1.85, 1.66], "O59": [10.5, 0.01, 1.74], "O60": [4.17, 0.49, 3.77], "O62": [0.19, 8.09, 1.64], "O63": [2.23, 2.24, 5.04], "O68": [3.03, 8.75, 2.25], "O70": [6.39, 2.72, 4.13], "O71": [5.4, 7.06, 6.77], "O72": [7.79, 7.49, 5.36], "O73": [10.33, 3.45, 6.65], "O75": [5.55, 7.86, 3.65], "O76": [4.3, 4.02, 7.29], "O77": [1.73, 11.23, 3.83], "O81": [7.21, 4.71, 7.59], "O82": [7.34, 7.0, 0.44], "O86": [6.83, 5.21, 2.82], "O87": [1.89, 5.25, 8.53], "O89": [0.29, 3.35, 3.49], "Zn92": [3.13, 5.2, 1.21], "Zn93": [7.44, 6.85, 3.6], "Zn94": [10.44, 5.2, 5.95], "Zn96": [6.99, 2.85, 7.66], "Zn99": [3.16, 4.02, 5.79], "Zn101": [0.72, 10.18, 6.24], "Zn102": [4.27, 2.61, 0.98], "Zn104": [2.22, 6.35, 4.12], "Se105": [2.97, 0.65, 4.92]}}, {"charge": "+2", "unpaired_electrons": 1, "carriers": "on or beside the defect", "formation_energy_in_r2scan_ev": 2.27, "correction_included_in_hse06_ev": 0.41, "bonds_of_the_added_Se": "O at 1.70, O at 1.71, O at 1.84, O at 1.96, O at 2.29 Å", "atoms_with_most_spin": [{"atom": "O63", "spin": 0.37, "from_the_added_atom_angstrom": 2.3, "bonds": "Ga at 1.96, Zn at 2.01, Zn at 2.05, Se at 2.29 Å"}, {"atom": "Se105", "spin": 0.18}, {"atom": "O77", "spin": 0.13, "from_the_added_atom_angstrom": 1.8, "bonds": "Se at 1.84, In at 2.16, In at 2.35 Å"}], "other_minima": [{"uncorrected_energy_over_this_in_hse06_ev": 0.14, "unpaired_electrons": 1}], "unpaired_electrons_tried_in_either_method": [1], "starts": {"HSE06": 2, "r²SCAN": 23}, "largest_force_ev_per_angstrom": 0.029, "relaxed_positions_of_atoms_that_moved_over_0.15_angstrom": {"Ga2": [5.34, 4.11, 3.55], "Ga3": [10.55, 1.96, 2.49], "Ga4": [3.24, 4.1, 8.88], "Ga8": [3.81, 6.99, 9.61], "Ga10": [4.99, 7.65, 2.0], "In15": [0.58, 5.47, 10.16], "In17": [3.86, 9.23, 6.93], "In19": [1.72, 6.78, 7.08], "In23": [10.79, 9.88, 3.02], "In24": [7.18, 9.76, 2.74], "In26": [7.39, 1.94, 2.62], "In27": [3.64, 10.4, 1.99], "In28": [6.42, 1.23, 10.58], "O30": [7.38, 0.12, 4.13], "O32": [6.15, 2.88, 0.99], "O34": [5.55, 9.38, 1.59], "O39": [4.86, 8.3, 10.24], "O41": [2.36, 6.65, 10.79], "O43": [3.02, 3.68, 10.7], "O46": [8.9, 8.71, 2.76], "O47": [10.79, 3.45, 10.02], "O49": [3.01, 7.87, 8.2], "O51": [8.01, 4.58, 10.35], "O56": [1.6, 5.45, 5.5], "O57": [1.37, 2.28, 1.69], "O58": [10.44, 9.67, 5.03], "O59": [10.39, 0.25, 1.68], "O60": [4.4, 0.0, 3.88], "O61": [1.78, 5.53, 2.62], "O62": [0.37, 8.28, 1.64], "O64": [2.44, 9.75, 10.93], "O65": [9.06, 2.74, 1.64], "O66": [3.88, 3.59, 2.53], "O68": [3.21, 8.27, 2.3], "O69": [3.33, 10.79, 8.49], "O75": [5.83, 7.6, 3.66], "O77": [2.0, 10.92, 3.3], "O79": [10.22, 5.59, 1.19], "O80": [9.95, 1.32, 4.17], "O82": [7.32, 7.15, 0.84], "O86": [6.89, 4.95, 2.95], "O87": [1.8, 5.22, 8.5], "O88": [5.47, 1.93, 8.77], "O89": [0.01, 3.59, 3.55], "Zn91": [4.41, 10.19, 10.06], "Zn92": [3.1, 5.11, 1.2], "Zn93": [7.68, 6.4, 3.89], "Zn95": [1.53, 2.27, 10.72], "Zn96": [7.07, 2.7, 7.8], "Zn98": [2.06, 3.4, 3.12], "Zn102": [4.13, 2.54, 0.95], "Zn104": [2.4, 6.58, 4.05], "Se105": [2.99, 0.49, 4.68]}}, {"charge": "+1", "unpaired_electrons": 0, "carriers": "on or beside the defect", "lowest_of_the_charges_tried_at_fermi_levels": "above 1.28 eV", "formation_energy_in_r2scan_ev": 2.3, "correction_included_in_hse06_ev": 0.05, "bonds_of_the_added_Se": "O at 1.71, O at 1.73, O at 1.76 Å", "unpaired_electrons_tried_in_either_method": [0, 2], "starts": {"HSE06": 2, "r²SCAN": 34}, "largest_force_ev_per_angstrom": 0.028, "relaxed_positions_of_atoms_that_moved_over_0.15_angstrom": {"Ga2": [5.31, 4.03, 3.55], "Ga3": [10.48, 2.05, 2.5], "Ga7": [-0.07, 5.32, 2.79], "Ga10": [5.05, 7.6, 1.8], "Ga14": [0.03, 2.56, 5.18], "In15": [0.6, 5.51, 10.15], "In19": [1.77, 6.98, 7.09], "In23": [10.73, 9.9, 2.93], "In24": [7.06, 9.26, 3.34], "In26": [7.33, 1.74, 2.55], "In27": [3.82, 10.29, 1.9], "In28": [6.38, 1.25, 10.51], "O30": [7.35, 0.02, 4.12], "O32": [6.1, 2.88, 0.99], "O33": [9.79, 6.17, 4.23], "O34": [5.76, 9.33, 1.65], "O35": [6.32, 10.45, 9.52], "O37": [4.27, 0.63, 0.46], "O38": [7.47, 0.33, 1.06], "O39": [4.86, 8.28, 10.43], "O41": [2.38, 6.66, 10.73], "O43": [2.99, 3.71, 10.69], "O44": [-0.14, 1.02, 6.57], "O45": [4.31, 0.76, 6.25], "O46": [8.91, 8.72, 2.68], "O47": [10.81, 3.49, 10.02], "O49": [3.2, 8.0, 8.13], "O51": [8.04, 4.61, 10.39], "O52": [2.34, 10.26, 5.57], "O54": [4.79, 5.93, 1.18], "O56": [1.6, 5.66, 5.52], "O57": [1.32, 2.36, 1.73], "O58": [10.44, 9.73, 4.98], "O59": [10.35, 0.33, 1.67], "O60": [4.37, -0.27, 3.86], "O61": [1.78, 5.58, 2.65], "O62": [0.38, 8.28, 1.59], "O63": [1.88, 2.75, 5.06], "O64": [2.45, 9.74, 10.87], "O65": [8.98, 2.73, 1.61], "O66": [3.84, 3.55, 2.52], "O67": [5.87, 9.47, 6.66], "O68": [3.28, 8.21, 2.2], "O69": [3.28, 10.87, 8.5], "O70": [6.12, 2.47, 4.03], "O71": [5.8, 6.64, 6.6], "O72": [7.83, 7.81, 5.16], "O73": [10.31, 3.63, 6.72], "O75": [5.78, 7.53, 3.57], "O77": [2.02, 10.76, 3.07], "O79": [10.23, 5.62, 1.2], "O80": [9.94, 1.38, 4.19], "O82": [7.3, 7.1, 0.81], "O84": [4.32, 5.16, 4.64], "O85": [0.72, 9.43, 8.15], "O86": [6.88, 4.9, 3.04], "O87": [1.8, 5.32, 8.45], "O89": [-0.12, 3.66, 3.53], "Zn90": [6.95, 10.74, 7.75], "Zn91": [4.37, 10.16, 9.97], "Zn92": [3.07, 5.1, 1.22], "Zn93": [7.78, 6.25, 3.98], "Zn95": [1.51, 2.29, 10.75], "Zn97": [9.75, 7.96, 5.16], "Zn98": [2.04, 3.38, 3.22], "Zn99": [2.91, 4.19, 5.78], "Zn102": [4.11, 2.53, 0.93], "Zn104": [2.42, 6.7, 4.02], "Se105": [2.88, 0.35, 4.41]}}, {"charge": "0", "unpaired_electrons": 1, "carriers": "on or beside the defect", "formation_energy_in_r2scan_ev": 5.12, "bonds_of_the_added_Se": "O at 1.70, O at 1.72 Å", "atoms_with_most_spin": [{"atom": "Se105", "spin": 0.53}, {"atom": "O60", "spin": 0.14, "from_the_added_atom_angstrom": 1.7, "bonds": "Se at 1.70, In at 2.12 Å"}, {"atom": "O77", "spin": 0.14, "from_the_added_atom_angstrom": 1.7, "bonds": "Se at 1.72, In at 2.24, In at 2.31 Å"}], "other_minima": [{"uncorrected_energy_over_this_in_hse06_ev": 0.23, "unpaired_electrons": 1}], "unpaired_electrons_tried_in_either_method": [1], "starts": {"HSE06": 2, "r²SCAN": 29}, "largest_force_ev_per_angstrom": 0.018, "relaxed_positions_of_atoms_that_moved_over_0.15_angstrom": {"Ga2": [5.37, 4.01, 3.52], "Ga3": [10.51, 2.04, 2.52], "Ga7": [0.1, 5.42, 2.85], "Ga8": [3.91, 7.0, 9.59], "Ga10": [5.13, 7.62, 1.7], "Ga11": [5.15, 6.81, 4.88], "Ga14": [0.17, 2.6, 5.2], "In17": [3.82, 9.48, 6.61], "In18": [6.95, 8.75, 10.44], "In19": [1.63, 7.3, 7.24], "In23": [10.63, 9.78, 2.9], "In24": [7.1, 9.23, 3.36], "In25": [8.93, 0.21, 5.59], "In26": [7.34, 1.75, 2.52], "In27": [3.84, 10.34, 1.76], "In28": [6.33, 1.26, 10.47], "O30": [7.33, 0.02, 4.1], "O32": [6.09, 2.89, 0.95], "O33": [9.86, 6.17, 4.27], "O34": [5.8, 9.39, 1.68], "O35": [6.28, 10.47, 9.5], "O37": [4.23, 0.72, 0.35], "O38": [7.44, 0.37, 1.01], "O39": [4.9, 8.25, 10.49], "O40": [3.91, 8.09, 4.94], "O41": [2.41, 6.68, 10.73], "O42": [8.48, 1.81, 9.64], "O43": [2.91, 3.79, 10.73], "O44": [-0.04, 0.99, 6.59], "O45": [4.24, 0.64, 6.23], "O46": [8.89, 8.51, 2.69], "O47": [10.83, 3.48, 10.04], "O49": [3.38, 7.94, 8.12], "O51": [8.07, 4.62, 10.39], "O52": [1.87, 9.07, 6.04], "O54": [4.79, 5.92, 1.16], "O56": [1.73, 5.97, 5.59], "O57": [1.39, 2.08, 1.76], "O58": [10.3, 9.8, 4.93], "O59": [10.17, 0.31, 1.79], "O60": [4.14, 0.29, 3.56], "O61": [1.83, 6.03, 2.67], "O62": [0.33, 8.37, 1.37], "O63": [2.03, 2.76, 5.15], "O64": [2.54, 9.74, 10.91], "O65": [9.02, 2.74, 1.62], "O66": [3.84, 3.61, 2.5], "O68": [3.39, 8.28, 2.14], "O69": [3.18, 10.86, 8.48], "O70": [6.14, 2.45, 4.02], "O71": [5.84, 6.6, 6.56], "O72": [7.8, 7.86, 5.18], "O73": [10.46, 3.66, 6.72], "O74": [10.37, 7.18, 6.97], "O75": [6.07, 7.35, 3.37], "O77": [1.9, 10.43, 3.01], "O78": [8.62, 9.79, 7.19], "O79": [10.33, 5.59, 1.25], "O80": [9.92, 1.55, 4.26], "O82": [7.28, 7.08, 0.74], "O85": [0.64, 9.32, 8.43], "O86": [6.98, 4.81, 2.98], "O87": [1.79, 5.39, 8.44], "O88": [5.46, 2.01, 8.71], "O89": [0.2, 3.69, 3.47], "Zn90": [6.95, 10.76, 7.73], "Zn91": [4.35, 10.07, 9.82], "Zn92": [3.04, 5.18, 1.36], "Zn93": [7.9, 6.3, 3.82], "Zn94": [10.66, 5.43, 6.03], "Zn95": [1.54, 2.31, 10.78], "Zn97": [9.73, 7.99, 5.28], "Zn98": [2.18, 3.07, 3.25], "Zn99": [2.92, 4.41, 5.74], "Zn100": [5.86, 0.99, 5.24], "Zn101": [0.56, 10.27, 6.57], "Zn102": [4.09, 2.6, 0.88], "Zn104": [2.5, 7.12, 4.11], "Se105": [2.62, 0.17, 4.31]}}]}